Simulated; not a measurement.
{"formula": "SrAlH4I", "space_group": "C2/m", "property": "refractive index and optical absorption", "method": {"name": "r²SCAN by independent particles, moved to HSE06's gap, without excitons, local fields, phonons or spin–orbit coupling", "program": "dft", "known_error": "In our tests on 54 crystals with direct gaps over 1.2 eV, it missed the refractive index measured below the gap by 3% on average, while Abbe numbers were about a quarter too high, and absorption near the edge was often only half the measured."}, "notes": ["If p, d or f levels of I form a band edge, spin–orbit coupling mixes them, which can brighten a weak or forbidden transition, though not one that parity forbids, and can shrink the spread between polarisations.", "The onsets rest on HSE06's gap, which is too narrow in such halides, and leave out excitons, which lower a real edge and so take back part of that error. In our tests on five, that gap lay from 1.5 eV under the measured edge of absorption to 0.3 above it.", "Coordinates of k are in the reciprocal axes of the conventional cell.", "The remaining notes are on the crystal's structure and ground state.", "The gap in r²SCAN is typically 20 to 30% too narrow, by our tests."], "caution": "Some of these results are doubtful; see the notes after them.", "values": {"refractive_index_at_long_wavelengths": 1.88, "electronic_permittivity": 3.55, "refractive_index_at_589_nm": 1.94, "refractive_index_at_589_nm_by_polarisation": {"at 27° from a": 1.92, "along b": 1.94, "at 27° from c": 1.95}, "birefringence_at_long_wavelengths": 0.02, "birefringence_at_589_nm": 0.025, "abbe_number": 24, "onset_of_direct_absorption_at_1_per_μm_eV": 5.07, "onset_above_band_gap_eV": 0.65, "onset_of_direct_absorption_at_10_per_μm_eV": 5.3, "direct_absorption_at_589_nm_per_μm": 0, "efficiency_of_an_ideal_solar_cell_0.5_μm_thick_by_direct_absorption_percent": 0.0}, "structure": {"cell": {"a": 12.801, "b": 6.18, "c": 6.507, "beta": 89.72}, "sites": [["Sr", "4i", 0.2193, 0, 0.2711], ["Al", "4i", 0.088, 0, 0.7238], ["H", "4i", 0.0353, 0, 0.3219], ["H", "4i", 0.1106, 0, 0.9647], ["H", "8j", 0.1465, 0.2048, 0.6074], ["I", "4i", 0.3648, 0, 0.8418]], "relaxed_in": "r²SCAN", "starting_structure": "a calculated one from the Alexandria database"}, "ground_state": {"method": "r²SCAN", "program": "dft", "energy_above_hull_meV_per_atom": 34, "magnetic_order": "none"}, "notes_on_the_results": {"notes": ["Every transition is moved up by 0.54 eV, which makes the least direct gap 4.62 eV, as in HSE06. The band gap in HSE06 is 4.42 eV, and without phonons nothing is absorbed between the two.", "The transition across r²SCAN's least direct gap, at a point near k = (0.3, 0, 0.07), is weak: its Kane energy 2|p|²/m is 0.05 eV, as a mean over polarisations. The first transition at that point whose mean Kane energy is 1 eV or more lies 0.65 eV higher.", "Direct absorption that is under 1 per μm, but can still matter in a thick piece, begins at the least direct gap of 4.62 eV.", "Some polarisation reaches 1 per μm at 5.00 eV, and at 5.16 eV all of them do, a spread of 0.16 eV. The first polarisation lies at 12° from a and the last along b, 90° apart.", "Up to 12 eV, the mean ε₂, smoothed by 0.1 eV, has peaks of 6.3 at 6.9 eV and 6.4 at 7.6 eV.", "Spin–orbit coupling, which is left out, narrows the least direct gap by 0.11 eV, and may move the onsets by as much."]}, "run_times": {"this_property": ["HSE06 single point with band energies (14 atoms, 3×3×3 k-mesh, bands at 6 k-points): 26 s on 16 vCPUs (Intel Xeon).", "r²SCAN single point with independent-particle optics (14 atoms, 90 k-points, 95 bands, k·p interpolation between the k-points): 2.0 min on 4 vCPUs (Intel Xeon).", "r²SCAN single point with independent-particle optics (14 atoms, 90 k-points, 1 k-point for the optics, 38 empty bands): 39 s on 4 vCPUs (Intel Xeon).", "Together these used 17 vCPU-minutes."]}}